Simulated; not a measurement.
{"series": "Loss of a proton from W(VI) with n × malonate, at a net charge of 0", "what_changes": "the number of ligands, n", "about": "These values are gathered from the members' own records, and the series may have further members that aren't given here. A pair of members is compared in the methods that have both. The methods disagree on it if two put it in opposite orders, each by more than any stated margin, and it's otherwise too close to tell if one is within that margin. Signs are counted likewise. A percentage is null where the mean size is within the margin. Agreement between methods doesn't show that they're right.", "quantities": [{"quantity": "pKa, with 12 outer waters", "methods_and_checks": ["Single points in def2-TZVPD and SMD water, with any CCSD(T) in a local approximation (DLPNO) and near its basis limit, on B3LYP-D4's structures and vibrations of the lowest forms that a learned potential proposed, at 25 °C. Any CCSD(T) has ωB97M-V's outer waters. All methods share their arrangements, which scatter by about 6 kJ/mol a solute, so small differences between members may be chance. Against 183 pKa values of complexes and oxoacids that were measured, or follow from measured constants, ωB97M-V's values with 12 outer waters were 1.6 powers of ten off on average (26% of their mean size), with a mean error of −0.3. The other methods' average misses were: PBE0-D3(BJ) 2.2, r²SCAN-D4 2.6, CCSD(T) 2.1 (on 81). Between like-charged cases that differ only in the ion or the ligand, the 1548 changes were off by 55% of their measured mean size, and 90% of the 1221 of a power of ten or more had the right sign. Within one oxidation state, the 563 changes were off by 80% of their measured mean size, and 85% of the 362 of a power of ten or more had the right sign. The check of ωB97M-V, whose marks were 2 powers of ten, 50% and 85%, was missed. ", {"for": ["n = 1"], "about": "The local approximation can err more for a metal's oxo ions than for other species. On seven such reactions it was within 0.04 eV of canonical CCSD(T) for four, and off by 1.0, 2.2 and 2.3 powers of ten for the rest, the last being for HMnO₄'s pKa with no outer waters, which it puts at −2.0 against the canonical −4.3 (about 50% off)."}], "members": [{"member": "n = 1", "note": "[WO₂(C₃H₃O₄)(OH)(H₂O)] ⇌ [WO₂(C₃H₂O₄)(OH)(H₂O)]⁻ + H⁺.", "ωB97M-V": -1.3, "PBE0-D3(BJ)": -1.9, "r²SCAN-D4": -2.8, "CCSD(T)": -0.2}, {"member": "n = 2", "note": "[WO₂(C₃H₃O₄)₂(H₂O)] ⇌ [WO₂(C₃H₃O₄)₂(OH)]⁻ + H⁺. Its record lists a doubt.", "ωB97M-V": 1.3, "PBE0-D3(BJ)": 1.0, "r²SCAN-D4": 0.7}], "agreement": {"margin": 0.5, "all methods": {"on_each_member's_sign": {"agree": 1, "disagree": 0, "too_close_to_tell": 1}, "on_each_pair's_order": {"agree": 1, "disagree": 0}}, "PBE0-D3(BJ) against ωB97M-V": {"on_each_member's_sign": {"agree": 2, "disagree": 0}, "on_each_pair's_order": {"agree": 1, "disagree": 0}, "mean_difference": -0.45, "mean_absolute_difference_as_percent_of_the_mean_size": 34.6, "mean_absolute_difference_in_changes_between_members_as_percent_of_their_mean_size": 11.5}, "r²SCAN-D4 against ωB97M-V": {"on_each_member's_sign": {"agree": 2, "disagree": 0}, "on_each_pair's_order": {"agree": 1, "disagree": 0}, "mean_difference": -1.05, "mean_absolute_difference_as_percent_of_the_mean_size": 80.8, "mean_absolute_difference_in_changes_between_members_as_percent_of_their_mean_size": 34.6}}}, {"quantity": "pKa, with no outer waters", "methods_and_checks": ["Single points in def2-TZVPD and SMD water, with any CCSD(T) in a local approximation (DLPNO) and near its basis limit, on B3LYP-D4's structures and vibrations of the lowest forms that a learned potential proposed, at 25 °C. Each species' form was chosen by ωB97M-V, allowing for outer waters, and so needn't be its lowest without them, or in another method. Against 184 pKa values of complexes and oxoacids that were measured, or follow from measured constants, ωB97M-V's values with no outer waters were 3.7 powers of ten off on average (61% of their mean size), with a mean error of −1.6. The other methods' average misses were: PBE0-D3(BJ) 3.7, r²SCAN-D4 3.6, LC-ωPBE-D3(BJ) 3.8, CCSD(T) 4.3 (on 98). Between like-charged cases that differ only in the ion or the ligand, the 1583 changes were off by 91% of their measured mean size, and 87% of the 1256 of a power of ten or more had the right sign. Within one oxidation state, the 564 changes were off by 118% of their measured mean size, and 85% of the 363 of a power of ten or more had the right sign. The check of ωB97M-V, whose marks were 2 powers of ten, 50% and 85%, was missed. ", {"for": ["n = 1"], "about": "The local approximation can err more for a metal's oxo ions than for other species. On seven such reactions it was within 0.04 eV of canonical CCSD(T) for four, and off by 1.0, 2.2 and 2.3 powers of ten for the rest, the last being for HMnO₄'s pKa with no outer waters, which it puts at −2.0 against the canonical −4.3 (about 50% off)."}], "members": [{"member": "n = 1", "note": "[WO₂(C₃H₃O₄)(OH)(H₂O)] ⇌ [WO₂(C₃H₂O₄)(OH)(H₂O)]⁻ + H⁺.", "ωB97M-V": -3.7, "PBE0-D3(BJ)": -1.3, "r²SCAN-D4": -2.2, "LC-ωPBE-D3(BJ)": -1.3, "CCSD(T)": -1.0}, {"member": "n = 2", "note": "[WO₂(C₃H₃O₄)₂(H₂O)] ⇌ [WO₂(C₃H₃O₄)₂(OH)]⁻ + H⁺. Its record lists a doubt.", "ωB97M-V": -6.6, "PBE0-D3(BJ)": -5.3, "r²SCAN-D4": -6.5, "LC-ωPBE-D3(BJ)": -4.9}], "agreement": {"margin": 0.5, "all methods": {"on_each_member's_sign": {"agree": 2, "disagree": 0}, "on_each_pair's_order": {"agree": 1, "disagree": 0}}, "PBE0-D3(BJ) against ωB97M-V": {"on_each_member's_sign": {"agree": 2, "disagree": 0}, "on_each_pair's_order": {"agree": 1, "disagree": 0}, "mean_difference": 1.85, "mean_absolute_difference_as_percent_of_the_mean_size": 35.9, "mean_absolute_difference_in_changes_between_members_as_percent_of_their_mean_size": 37.9}, "r²SCAN-D4 against ωB97M-V": {"on_each_member's_sign": {"agree": 2, "disagree": 0}, "on_each_pair's_order": {"agree": 1, "disagree": 0}, "mean_difference": 0.8, "mean_absolute_difference_as_percent_of_the_mean_size": 15.5, "mean_absolute_difference_in_changes_between_members_as_percent_of_their_mean_size": 48.3}, "LC-ωPBE-D3(BJ) against ωB97M-V": {"on_each_member's_sign": {"agree": 2, "disagree": 0}, "on_each_pair's_order": {"agree": 1, "disagree": 0}, "mean_difference": 2.05, "mean_absolute_difference_as_percent_of_the_mean_size": 39.8, "mean_absolute_difference_in_changes_between_members_as_percent_of_their_mean_size": 24.1}}}]}